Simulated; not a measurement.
{"formula": "RbLi2SbS4", "space_group": "I-42m", "property": "Bader charges", "method": {"name": "r²SCAN+rVV10, with Bader's analysis of the density", "program": "our DFT code", "known_error": "In our tests on over 100 crystals, our DFT code's and VASP's mean charges of an element differed by 0.01 e in the median, and by about 0.3 e at most, in perchlorates, where our DFT code's match a calculation with all the electrons."}, "notes": ["A Bader charge is not an oxidation state: in a salt it's usually smaller, and in an alloy it also counts how the atoms share the space.", "Our own script averages the atoms' charges, and gives any maximum of the density on a bond between two like atoms of a non-metal or metalloid to those atoms.", "The values leave out spin–orbit coupling.", "The remaining notes are on the crystal's structure and ground state.", "The gap in r²SCAN+rVV10 is typically 20 to 30% too narrow, by our tests."], "structure": {"cell": {"a": 6.791, "c": 8.517}, "sites": [["Rb", "2a", 0, 0, 0], ["Li", "4d", 0, 0.5, 0.25], ["Sb", "2b", 0, 0, 0.5], ["S", "8i", 0.1981, 0.1981, 0.3395]], "relaxed_in": "r²SCAN+rVV10", "starting_structure": "a calculated one from the Alexandria database"}, "values": {"mean_charges_e": {"Rb": 0.8, "Li": 0.9, "Sb": 1.68, "S": -1.07}, "mean_basin_volumes_Å3": {"Rb": 25.3, "Li": 4.3, "Sb": 18.2, "S": 36.1}}, "ground_state": {"method": "r²SCAN+rVV10", "program": "our DFT code", "energy_above_hull_meV_per_atom": 4, "magnetic_order": "none"}, "run_times": {"this_property": ["Our DFT code, r²SCAN+rVV10 single point with Bader charges (8 atoms, 192 k-points): 19 s on 4 vCPUs (Intel Xeon)."]}}